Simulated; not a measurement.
{"formula": "Sb2S3", "space_group": "Pnma", "property": "the optical frequencies, with the atoms that move in each", "method": {"name": "lattice dynamics at Γ, starting from the crystal as relaxed in BLYP", "program": "our DFT code", "run_in": "BLYP", "as_run": ["Our DFT code calculated the vibrations at Γ by perturbation theory in BLYP, for the relaxed crystal."], "in_general": "The harmonic frequencies at the zone centre of the primitive cell are calculated in the ground state's own method and magnetic order, for a metal or an insulator. They leave out the longitudinal shift, anharmonicity and the rest of the zone, so they can't show that a crystal is stable. Against 15 or more crystals' measurements, r²SCAN's and HSE06's highest frequency was typically 2 or 3% off, more if soft. Our DFT code gives the force constants, or VASP the forces on displaced atoms, from which our own scripts take them. The scripts impose the crystal's symmetry and the acoustic sum rule, and find the modes."}, "notes": ["Our DFT code calculated the vibrations at Γ by perturbation theory in BLYP, for the relaxed crystal."], "caution": "Some of these results are doubtful; see the notes after them.", "values": {"lowest_optical_vibration_at_Γ_in_cm⁻¹": -8, "highest_vibration_at_Γ_without_the_longitudinal_shift_in_cm⁻¹": 327}, "structure": {"cell": {"a": 14.293, "b": 3.951, "c": 11.759}, "sites": [["Sb", "4c", 0.0455, 0.25, 0.1676], ["Sb", "4c", 0.3814, 0.25, 0.9651], ["S", "4c", 0.0398, 0.25, 0.6214], ["S", "4c", 0.1757, 0.25, 0.3178], ["S", "4c", 0.3817, 0.25, 0.5574]], "relaxed_in": "BLYP", "starting_structure": "a measured one from the Crystallography Open Database"}, "notes_on_the_results": {"notes": ["Optical vibrations at Γ in cm⁻¹, each with the element that has the largest share of its kinetic energy: 8i (73% Sb), 10 (72% Sb), 12 (72% Sb), 28 (77% Sb), 29 (77% Sb), 35 (98% Sb), 36 (98% Sb), 36 (90% Sb), 36 (67% Sb), 37 (65% Sb), 38 (90% Sb), 48 (85% Sb), 48 (85% Sb), 54 (78% Sb), 57 (77% Sb), 74 (69% Sb), 76 (69% Sb), 92 (81% Sb), 93 (77% S), 93 (78% S), 94 (81% Sb), 105 (69% S), 106 (70% S), 107 (70% Sb), 108 (72% Sb), 125 (81% S), 126 (79% S), 160 (100% S), 161 (93% S), 161 (100% S), 161 (93% S), 177 (100% S), 177 (94% S), 177 (100% S), 178 (94% S), 195 (85% S), 195 (85% S), 195 (86% S), 197 (87% S), 199 (89% S), 199 (89% S), 218 (81% S), 220 (81% S), 230 (83% S), 232 (83% S), 248 (82% S), 250 (83% S), 276 (84% S), 282 (88% S), 285 (82% S), 286 (78% S), 294 (82% S), 296 (81% S), 301 (85% S), 302 (84% S), 323 (78% S), 327 (78% S). In a polar crystal these are the transverse frequencies.", "The lowest frequency is too near zero to tell whether the crystal would distort, since for such a vibration a real one under 20 cm⁻¹ can't be told from an imaginary one.", "By site, the lowest vibration's kinetic energy is 40% Sb2 and 33% Sb1.", "With an imaginary vibration, no element's frequency in step with its copies is given, nor the root mean square of all."], "on_the_method": {"caveats": ["The lowest frequency is too near zero to tell whether the crystal would distort, since for such a vibration a real one under 20 cm⁻¹ can't be told from an imaginary one.", "Its layers, chains or molecules are all but unbound in this functional, so its volume probably depends on where the relaxation stopped."]}}, "run_times": {"this_calculation": ["Our DFT code, BLYP DFPT Γ-point phonons with their ground state, 2 runs (20 atoms): 11 min (40 k-points) and 26 min (162 k-points) on 16 vCPUs."]}}